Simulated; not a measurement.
{"formula": "TaNbO4", "space_group": "I4_1md", "property": "band gap", "method": {"name": "HSE06, without phonons or spin–orbit coupling, but for the values that name the coupling", "program": "dft", "known_error": "In our tests on 150 semiconductors to which it gave 1 to 4 eV, HSE06 missed the measured gap by 0.3 eV on average, and was up to about 1 eV too narrow in ionic ones."}, "notes": ["The change that spin–orbit coupling makes to the gap is from HSE06 made self-consistent with it.", "Coordinates of k are in the reciprocal axes of the conventional cell."], "caution": "The crystal's structure or ground state is in some doubt; see the notes after the results.", "values": {"band_gap_eV": 1.09, "gap_type": "indirect", "valence_top_at": "zone-boundary point k = (0.5, 0, 0.5)", "conduction_bottom_at": "zone-boundary point k = (0.5, 0.5, 0)", "least_direct_gap_eV": 1.41, "least_direct_gap_at": "zone-boundary point k = (0.5, 0, 0.5)", "band_gap_with_spin_orbit_eV": 1.06, "least_direct_gap_with_spin_orbit_eV": 1.4}, "structure": {"cell": {"a": 6.912, "c": 5.933}, "sites": [["Ta", "4a", 0, 0, 0], ["Nb", "4a", 0, 0, 0.4636], ["O", "8b", 0, 0.2107, 0.7367], ["O", "8b", 0, 0.2198, 0.2127]], "relaxed_in": "r²SCAN", "starting_structure": "a guess, made by putting other elements into another crystal's structure, and relaxing or resizing it with learned potentials"}, "ground_state": {"method": "r²SCAN", "program": "dft", "energy_above_hull_meV_per_atom": 81, "band_gap_eV": 0.37, "band_gap_with_spin_orbit_eV": 0.36, "magnetic_order": "none"}, "notes_on_the_results": {"notes": ["The remaining notes are on the crystal's structure and ground state.", "Another structure of this formula, one from OQMD in space group C2/m, lies 24 meV per atom below the crystal."]}, "run_times": {"this_property": ["HSE06 single point with band energies, 2 runs (12 atoms): 10 s (3×3×3 k-mesh, bands at 3 k-points) and 24 s (5×5×5 k-mesh, bands at 4 k-points) on 16 vCPUs (AMD EPYC).", "HSE06+SOC single point with band energies (12 atoms, 3×3×3 k-mesh, bands at 3 k-points): 72 s on 16 vCPUs (AMD EPYC).", "Together these used 28 vCPU-minutes."]}}